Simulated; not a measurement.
{"formula": "CuS", "space_group": "P6_3/mmc", "property": "the optical frequencies, with the atoms that move in each", "method": {"name": "lattice dynamics at Γ, starting from the crystal as relaxed in r²SCAN-L", "program": "VASP 6.6.1", "run_in": "r²SCAN-L", "as_run": ["VASP calculated the vibrations at Γ from displacements in r²SCAN-L, for the relaxed crystal."], "in_general": "The harmonic frequencies at the zone centre of the primitive cell are calculated in the ground state's own method and magnetic order, for a metal or an insulator. They leave out the longitudinal shift, anharmonicity and the rest of the zone, so they can't show that a crystal is stable. Against 15 or more crystals' measurements, r²SCAN's and HSE06's highest frequency was typically 2 or 3% off, more if soft. Our DFT code gives the force constants, or VASP the forces on displaced atoms, from which our own scripts take them. The scripts impose the crystal's symmetry and the acoustic sum rule, and find the modes."}, "notes": ["VASP calculated the vibrations at Γ from displacements in r²SCAN-L, for the relaxed crystal."], "caution": "Some of these results are doubtful; see the notes after them.", "values": {"lowest_optical_vibration_at_Γ_in_cm⁻¹": -13, "highest_vibration_at_Γ_without_the_longitudinal_shift_in_cm⁻¹": 424}, "structure": {"cell": {"a": 3.793, "c": 16.413}, "sites": [["Cu", "2c", "1/3", "2/3", 0.25], ["Cu", "4f", "1/3", "2/3", 0.6063], ["S", "2d", "1/3", "2/3", 0.75], ["S", "4e", 0, 0, 0.0645]], "relaxed_in": "r²SCAN-L", "starting_structure": "a measured one from the Crystallography Open Database"}, "notes_on_the_results": {"notes": ["Optical vibrations at Γ in cm⁻¹, each with the element that has the largest share of its kinetic energy: 13i (×2, 68% Cu), 6i (×2, 69% Cu), 25 (93% Cu), 26 (×2, 68% Cu), 28 (99% Cu), 62 (×2, 77% Cu), 63 (×2, 78% Cu), 101 (88% Cu), 109 (77% Cu), 141 (100% Cu), 187 (63% S), 205 (77% S), 235 (×2, 68% S), 235 (×2, 68% S), 252 (87% S), 256 (×2, 78% S), 257 (×2, 78% S), 267 (96% S), 348 (×2, 67% S), 349 (×2, 67% S), 420 (100% S), 424 (100% S).", "The lowest frequency is too near zero to tell whether the crystal would distort, since for such a vibration a real one under 36 cm⁻¹ can't be told from an imaginary one.", "By site, the lowest vibration's kinetic energy is 64% Cu1 and 31% S1.", "With an imaginary vibration, no element's frequency in step with its copies is given, nor the root mean square of all."], "on_the_method": {"caveats": ["The lowest frequency is too near zero to tell whether the crystal would distort, since for such a vibration a real one under 36 cm⁻¹ can't be told from an imaginary one."]}}, "run_times": {"this_calculation": ["VASP, r²SCAN-L forces in one displaced cell for Γ phonons, 12 runs (12 atoms, 507 k-points): 2.7 to 18 min each on 16 vCPUs, summing to 85 min."]}}